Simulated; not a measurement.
{"material": "amorphous SiO₂/largely crystalline HfO₂ with an oxide layer of 75% Lu and 25% Nb", "family": "dipole layers between amorphous silica and largely crystalline hafnia", "design": {"dopant": "Lu", "codopant": "Nb", "share": 25}, "added_cations_1e14_per_cm2": {"Lu": 5.44, "Nb": 1.81}, "method": "Learned potentials made this structure. NEP89 quenched the two films, and PET-MAD relaxed them, and then, with every mass set to 25 u, melted the middle of the stack at 5000 K, held it at 3200 K for 4.5 ps, cooled it to 1400 K in 9 ps and then to 100 K, and relaxed it. r²SCAN at 500 eV (PAW, Γ point, dipole correction) then relaxed it for up to 12 steps, towards 0.12 eV/Å. Atoms tagged 0 stayed where the potentials put them, and those tagged 2 moved as one body. The undoped stacks' and crystalline oxides' values were calculated beforehand in the DFT code, with the same PAW files. A threshold shift is the vacuum step of a blank, which is the same stack with a layer of HfO₂, less this stack's.", "check_against_measurements": "This method missed its check: for six elements, differences between mean shifts were 0.32 V off, where 0.25 was allowed and predicting no change gives 0.44. That supports a large change's direction, and not its size. The other quantities are unchecked. No measured shift was compared for Lu. No measured shift was compared for Nb.", "limits": "There is no silicon channel, gate metal or fixed charge, and the layer was put at the interface by hand. The potentials have no explicit long-range electrostatics. PET-MAD's energies favour large dipoles more than r²SCAN's do, so it probably exaggerates differences between layers. The slab's free faces can set its gap. The melt's height is fixed by an assumed volume for each oxide, which the added thickness mostly repeats.", "note": "This is one small glass. Its step scatters from glass to glass by 0.6 to 1.2 V, depending on the layer, so only the mean of many is a prediction. A state's shares are as the DFT code divides it among the atoms, and another division would give other shares.", "zero_of_the_shifts": "The blank only adds HfO₂ to HfO₂, which should shift nothing, yet its vacuum step lies 0.26 ± 0.05 V from that of the stack with no layer, for an unknown cause. So the zero of these shifts is unsure by about that much, and those from the blank were mostly more negative than the measured ones. This layer's mean shift is negative from the blank and positive from the stack with no layer, so the calculation doesn't show which way it moves a threshold.", "threshold_shift_of_all_cells_V": {"mean": -0.088, "standard_error": 0.078, "cells": 126, "mean_from_the_stack_with_no_layer": 0.186}, "r2SCAN": {"vacuum_step_hafnia_less_silica_eV": -2.477, "slab_gap_eV": 3.149, "highest_filled_state_shares": {"Si": 0.04, "O": 0.91, "Hf": 0.0, "Lu": 0.06, "Nb": 0.0}, "lowest_empty_state_shares": {"Si": 0.0, "O": 0.34, "Hf": 0.04, "Lu": 0.03, "Nb": 0.59}, "threshold_shift_V": 0.502, "largest_force_left_eV_per_angstrom": 0.144, "dopants": {"Lu": {"effective_coordination_number": 5.16, "oxygen_bond_angstrom": 2.176, "share_of_its_oxygens_on_Si": 0.43, "share_of_its_oxygens_on_Hf": 0.57}, "Nb": {"effective_coordination_number": 4.13, "oxygen_bond_angstrom": 1.897, "share_of_its_oxygens_on_Si": 0.12, "share_of_its_oxygens_on_Hf": 0.38}}, "Si_O_Si_bridges": 42, "oxygens_on_one_Si": 12, "O_O_bonds": 0}, "structure_from_the_learned_potentials": {"cell_angstrom": [10.5, 10.5, 29.0], "elements": "Si Si O O O Si O Si Si O O Si O O Si O O O O O O Si O O Si Si Si Si O O O Si O O O O Si O Si O O O O O Si O O O Si O O Si O Si O O Si O O O Si O Si O O O O O Si O Si O O O O Hf O Hf O Hf O O Hf O Hf Hf O O Hf O O O Hf O Hf O Hf O O O Hf O Hf O Hf Hf O Hf O O O O O O O O O O O O Hf O O O O Hf Hf O O Hf O O O Hf Hf Hf O Hf O O Hf O O O O O O Lu Nb O Nb O Lu O Lu Lu O O O O Lu O O Lu O O", "tags": "0110110001000111101101101011110110011101111111001001001110100000110001002121111122221222211212122111112211122121112121212212121212222122211122111111111111111111111111", "positions_angstrom": [[5.265, 9.789, 6.097], [7.439, 5.847, 9.079], [1.931, 1.689, 19.729], [4.364, 3.748, 6.501], [8.501, 5.469, 10.244], [0.611, 6.589, 12.097], [2.082, 4.79, 7.152], [4.171, 7.804, 8.11], [0.012, 1.104, 6.824], [4.064, 1.905, 11.816], [4.382, 6.175, 7.829], [0.307, 8.926, 5.832], [2.952, 1.602, 7.306], [8.628, 1.816, 12.809], [9.531, 8.723, 11.168], [7.221, 2.71, 10.557], [3.47, 8.231, 14.178], [5.263, 8.869, 7.474], [9.694, 3.48, 11.127], [9.896, 1.364, 17.905], [6.665, 4.502, 8.622], [5.291, 7.52, 10.687], [1.787, 2.935, 9.036], [0.81, 10.486, 5.935], [6.918, 9.12, 12.621], [8.231, 9.89, 6.069], [2.47, 8.926, 13.071], [3.589, 6.949, 15.171], [0.659, 5.464, 13.276], [3.28, 9.891, 12.064], [0.596, 0.721, 8.322], [4.192, 3.504, 11.974], [7.653, 4.096, 12.926], [3.448, 6.298, 5.461], [4.139, 8.991, 5.17], [8.383, 9.53, 12.03], [2.876, 0.85, 11.424], [5.003, 3.986, 10.645], [2.056, 1.378, 8.64], [1.826, 7.626, 12.328], [9.192, 8.263, 9.665], [0.253, 9.713, 11.228], [6.389, 6.889, 9.669], [9.722, 7.396, 12.119], [9.968, 4.76, 10.165], [2.931, 5.51, 14.607], [1.498, 8.148, 5.041], [10.365, 4.466, 8.628], [8.263, 3.015, 11.822], [6.758, 9.815, 5.41], [2.825, 8.132, 7.252], [6.05, 3.322, 9.576], [8.307, 6.558, 7.921], [2.994, 7.885, 5.644], [4.079, 7.991, 9.703], [2.859, 0.625, 9.801], [1.998, 4.6, 13.498], [8.932, 0.849, 6.46], [6.264, 10.324, 13.398], [9.318, 9.075, 5.143], [3.603, 5.219, 6.722], [0.397, 2.699, 6.713], [4.455, 2.186, 7.108], [5.073, 0.924, 6.271], [10.421, 1.041, 15.071], [0.634, 5.757, 10.706], [5.297, 2.321, 8.507], [10.45, 8.149, 7.25], [1.056, 3.74, 7.822], [4.929, 6.528, 11.872], [9.045, 8.014, 8.08], [8.076, 9.159, 7.502], [2.111, 5.687, 23.899], [9.235, 1.887, 20.174], [9.107, 5.687, 23.896], [7.568, 0.65, 19.91], [9.116, 9.743, 20.29], [3.882, 5.843, 19.85], [2.078, 10.038, 16.531], [9.015, 3.273, 18.566], [9.1, 2.878, 23.955], [2.106, 0.437, 23.905], [0.358, 1.729, 23.533], [0.362, 0.475, 21.95], [0.314, 0.535, 19.833], [9.113, 9.566, 22.436], [9.112, 0.438, 23.907], [0.357, 3.202, 22.147], [3.859, 6.977, 23.532], [7.49, 7.331, 17.741], [0.318, 4.282, 18.43], [5.608, 8.127, 23.959], [7.361, 5.953, 19.78], [5.604, 0.437, 23.892], [7.561, 3.436, 15.103], [7.367, 0.47, 21.949], [2.11, 4.315, 22.428], [3.95, 4.707, 18.128], [5.811, 3.274, 16.224], [0.248, 7.135, 18.054], [5.662, 3.487, 18.319], [5.652, 10.176, 20.222], [9.104, 4.312, 22.43], [7.345, 5.723, 21.949], [0.36, 5.865, 19.698], [3.656, 0.44, 19.832], [7.463, 1.201, 15.569], [5.602, 4.317, 22.432], [2.111, 2.879, 23.956], [2.161, 4.634, 20.302], [2.109, 8.129, 23.958], [9.063, 4.606, 20.263], [2.022, 9.772, 20.362], [3.774, 1.222, 14.866], [7.363, 8.448, 22.147], [9.022, 9.277, 16.3], [5.604, 5.685, 23.91], [3.762, 9.477, 18.453], [3.847, 0.468, 21.944], [2.821, 4.389, 12.108], [5.61, 9.558, 22.428], [5.601, 2.877, 23.956], [2.323, 7.052, 19.521], [3.86, 8.444, 22.139], [7.089, 7.814, 13.674], [3.854, 1.728, 23.525], [6.991, 7.358, 15.716], [3.856, 3.191, 22.131], [5.556, 7.046, 19.661], [7.358, 6.976, 23.534], [0.362, 8.448, 22.137], [0.363, 5.724, 21.944], [7.351, 3.197, 22.137], [9.173, 8.482, 18.437], [0.362, 6.981, 23.527], [2.11, 9.565, 22.43], [3.863, 5.72, 21.948], [2.009, 8.409, 18.003], [1.486, 9.946, 13.89], [0.375, 9.604, 18.387], [7.354, 1.731, 23.528], [9.114, 8.127, 23.959], [7.59, 9.962, 18.307], [9.042, 7.086, 19.926], [1.934, 3.208, 14.257], [5.807, 8.904, 16.247], [7.416, 4.66, 18.272], [5.597, 0.202, 15.196], [1.953, 0.893, 15.418], [4.965, 3.825, 13.422], [9.097, 0.637, 16.336], [5.627, 4.498, 20.238], [10.386, 0.626, 12.714], [8.882, 3.187, 16.45], [2.261, 3.312, 18.51], [6.216, 5.685, 13.218], [2.954, 7.304, 16.605], [5.171, 6.486, 15.221], [4.329, 2.055, 18.786], [2.262, 2.36, 16.626], [5.777, 8.788, 18.411], [1.537, 1.515, 11.959], [7.137, 2.164, 18.703], [3.808, 3.418, 15.32], [7.458, 5.439, 15.184], [6.029, 8.801, 11.327]]}, "structure_after_r2SCAN": {"cell_angstrom": [10.5, 10.5, 29.0], "elements": "Si Si O O O Si O Si Si O O Si O O Si O O O O O O Si O O Si Si Si Si O O O Si O O O O Si O Si O O O O O Si O O O Si O O Si O Si O O Si O O O Si O Si O O O O O Si O Si O O O O Hf O Hf O Hf O O Hf O Hf Hf O O Hf O O O Hf O Hf O Hf O O O Hf O Hf O Hf Hf O Hf O O O O O O O O O O O O Hf O O O O Hf Hf O O Hf O O O Hf Hf Hf O Hf O O Hf O O O O O O Lu Nb O Nb O Lu O Lu Lu O O O O Lu O O Lu O O", "tags": "0110110001000111101101101011110110011101111111001001001110100000110001002121111122221222211212122111112211122121112121212212121212222122211122111111111111111111111111", "positions_angstrom": [[5.265, 9.789, 6.097], [7.441, 5.848, 9.08], [2.01, 1.433, 19.52], [4.364, 3.748, 6.501], [8.503, 5.435, 10.236], [0.64, 6.603, 12.048], [2.082, 4.79, 7.152], [4.171, 7.804, 8.11], [0.012, 1.104, 6.824], [4.094, 1.9, 11.699], [4.382, 6.175, 7.829], [0.307, 8.926, 5.832], [2.952, 1.602, 7.306], [8.579, 2.056, 13.017], [9.562, 8.773, 11.136], [7.215, 2.666, 10.549], [3.504, 8.168, 14.108], [5.263, 8.869, 7.474], [9.701, 3.407, 11.086], [9.953, 1.226, 17.686], [6.665, 4.502, 8.622], [5.302, 7.575, 10.673], [1.789, 2.934, 9.04], [0.81, 10.486, 5.935], [6.942, 9.154, 12.583], [8.231, 9.89, 6.069], [2.544, 8.841, 12.962], [3.689, 6.89, 15.092], [0.699, 5.514, 13.259], [3.363, 9.857, 12.017], [0.596, 0.721, 8.322], [4.175, 3.496, 11.884], [7.644, 4.263, 12.734], [3.448, 6.298, 5.461], [4.139, 8.991, 5.17], [8.418, 9.6, 12.012], [2.912, 0.814, 11.414], [5.018, 4.022, 10.601], [2.056, 1.378, 8.64], [1.907, 7.589, 12.162], [9.186, 8.261, 9.667], [0.252, 9.801, 11.16], [6.404, 6.887, 9.698], [9.791, 7.471, 12.108], [9.964, 4.73, 10.155], [3.022, 5.481, 14.497], [1.498, 8.148, 5.041], [10.365, 4.466, 8.628], [8.236, 3.09, 11.779], [6.758, 9.815, 5.41], [2.825, 8.132, 7.252], [6.055, 3.318, 9.557], [8.307, 6.558, 7.921], [2.994, 7.885, 5.644], [4.088, 8.025, 9.693], [2.82, 0.598, 9.802], [2.026, 4.613, 13.43], [8.932, 0.849, 6.46], [6.331, 10.347, 13.426], [9.318, 9.075, 5.143], [3.603, 5.219, 6.722], [0.397, 2.699, 6.713], [4.455, 2.186, 7.108], [5.073, 0.924, 6.271], [10.467, 0.713, 15.03], [0.613, 5.729, 10.695], [5.297, 2.321, 8.507], [10.45, 8.149, 7.25], [1.056, 3.74, 7.822], [4.883, 6.624, 11.867], [9.045, 8.014, 8.08], [8.076, 9.159, 7.502], [2.177, 5.434, 23.634], [9.309, 1.653, 19.962], [9.172, 5.434, 23.631], [7.677, 0.457, 19.658], [9.213, 9.487, 20.046], [3.957, 5.589, 19.573], [2.262, 9.857, 16.403], [9.091, 3.099, 18.252], [9.166, 2.625, 23.69], [2.171, 0.184, 23.64], [0.423, 1.476, 23.268], [0.427, 0.222, 21.685], [0.345, 0.335, 19.529], [9.179, 9.313, 22.171], [9.177, 0.186, 23.642], [0.423, 2.949, 21.882], [3.924, 6.724, 23.266], [7.518, 7.088, 17.709], [0.409, 4.082, 18.214], [5.674, 7.874, 23.694], [7.41, 5.716, 19.528], [5.67, 0.184, 23.627], [7.767, 3.346, 14.82], [7.432, 0.217, 21.684], [2.175, 4.062, 22.163], [4.014, 4.434, 17.813], [5.937, 2.899, 15.939], [0.346, 6.942, 17.918], [5.753, 3.241, 18.016], [5.761, 9.967, 19.965], [9.17, 4.06, 22.165], [7.41, 5.47, 21.684], [0.458, 5.617, 19.494], [3.733, 0.22, 19.574], [7.765, 0.945, 15.581], [5.667, 4.064, 22.167], [2.177, 2.626, 23.691], [2.249, 4.373, 20.07], [2.174, 7.876, 23.692], [9.105, 4.348, 20.004], [2.026, 9.478, 19.996], [3.833, 1.117, 14.686], [7.429, 8.195, 21.882], [8.947, 8.679, 16.029], [5.67, 5.432, 23.645], [3.88, 9.243, 18.27], [3.912, 0.215, 21.679], [2.799, 4.37, 12.014], [5.675, 9.306, 22.163], [5.667, 2.624, 23.691], [2.394, 6.799, 19.343], [3.925, 8.191, 21.874], [7.133, 7.804, 13.546], [3.919, 1.475, 23.26], [7.248, 7.329, 15.555], [3.921, 2.938, 21.866], [5.581, 6.814, 19.477], [7.424, 6.724, 23.268], [0.427, 8.195, 21.872], [0.429, 5.472, 21.679], [7.417, 2.944, 21.872], [9.234, 8.151, 18.278], [0.427, 6.728, 23.262], [2.176, 9.312, 22.165], [3.929, 5.468, 21.682], [2.059, 8.271, 17.898], [1.49, 9.797, 13.763], [0.294, 9.463, 17.948], [7.42, 1.478, 23.262], [9.179, 7.874, 23.694], [7.803, 9.796, 18.021], [9.13, 6.81, 19.783], [1.942, 3.232, 14.2], [5.98, 8.839, 16.119], [7.44, 4.443, 18.014], [5.723, 0.24, 15.255], [2.061, 0.67, 15.248], [4.942, 3.79, 13.324], [9.213, 0.11, 16.29], [5.674, 4.236, 19.973], [10.358, 0.647, 12.701], [9.029, 3.268, 16.207], [2.321, 3.068, 18.293], [6.129, 5.694, 13.189], [3.039, 7.18, 16.537], [5.263, 6.464, 15.15], [4.417, 1.786, 18.504], [2.261, 2.15, 16.437], [5.875, 8.571, 18.228], [1.609, 1.456, 12.077], [7.214, 1.953, 18.468], [3.84, 3.319, 15.188], [7.532, 5.37, 15.048], [6.059, 8.87, 11.278]]}, "run_times": ["melt and quench of 2 cells with the learned potential PET-MAD, 64 runs (166 atoms): 3,004 to 6,030 s each on 4 vCPUs (AMD EPYC).", "r²SCAN relaxation, 127 runs (166 atoms): 113 to 1,209 s each on 16 vCPUs (AMD EPYC, Intel Xeon).", "HSE06 single point, 4 runs (166 atoms): 428 to 587 s each on 16 vCPUs (AMD EPYC)."]}